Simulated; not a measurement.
{"property": "capture of carriers at a defect's level", "host": "hafnon, HfSiO₄", "formula": "HfSiO4", "space_group": "I4_1/amd", "defect": "P on a site of Si", "symbol": "P_Si", "level": "(-2/-3)", "series": ["Capture at the levels of P_Si in hafnon, HfSiO₄", "Capture at the (-2/-3) level of P_Si in hafnon, HfSiO₄, alone and with a neighbouring defect", "Capture at the (-2/-3) level of defects on a site of Si in hafnon, HfSiO₄", "Capture at the (-2/-3) level of P on a cation's site, in several hosts"], "method": "Every value is calculated by DFT, and not measured, in our plane-wave PAW DFT code. Each is under its method's name: the screened hybrid HSE06; DD-r²SCAN, which is r²SCAN with a share of 1/ε∞ = 0.269 of unscreened exact exchange; the middle-range hybrid HISS; or plain r²SCAN, whose gap is too narrow. The cell has 180 sites, on r²SCAN's lattice, with one mean-value k-point and smooth cutoffs centred on 510 eV (HSE06 and HISS) and 540 eV (DD-r²SCAN and r²SCAN). Each charge's start came from a search of many sites, shapes and spins in r²SCAN and HSE06, on an earlier build. HSE06 relaxed those starts. To find two states that a downhill path joins, one charge's structure is then given the other charge and relaxed. Each method relaxed both states at those spins, and followed each along the line through the minima, with closed shells kept unpolarised. Lower electronic states were searched for at both minima's structures, and not at the other points. The points take a looser SCF tolerance than the default, which moved a test's energy by under 0.2 meV. Where the carrier leaves its orbital on the defect, the difference of the two curves is extended as a straight line. Levels have Kumagai and Oba's correction (Phys. Rev. B 89, 195205), and count from that method's own band edges. The ions beyond the cell are added, as a second vibration that a point charge displaces, to the relaxation energies, Huang–Rhys factors, light, barriers and cross-sections. Cross-sections follow Alkauskas, Yan and Van de Walle (Phys. Rev. B 90, 075202), on each method's anharmonic curves. All take HSE06's electron–phonon coupling with the bands within 26 meV of the edge, uncorrected for the cell's charge, and a point charge's Sommerfeld factor at HSE06's harmonic mean mass. That analysis is by our own code. There is no spin–orbit coupling, dispersion term, vibrational entropy or narrowing of the gap by vibrations.", "lab_check": {"result": "This kind missed most of the marks that were set before it was compared with measurements. Only its levels passed. The figures are HSE06's, mostly for Si, Ge and GaN, and no gate oxide or silicon nitride was checked.", "levels": "Passed in HSE06 and DD-r²SCAN, and missed in the other two. 55 of 57 were found, and missed by 0.13 eV on average (10% of the gap), and by up to 0.67. DD-r²SCAN's missed by 0.13, HISS's by 0.18 and r²SCAN's by 0.28. Differences within a host missed by 0.14 eV, which is 90% of their mean size, though those over 0.2 eV had the right sign in 93% of pairs. The only three in oxides (Ga₂O₃ and ZnO) were all about 0.4 eV too shallow (34 to 71% of their depth). HSE06's gaps of GaN and AlN are 8% too narrow, and the other hybrids' 5 to 16% too wide. Oxides' gaps may be further off.", "relaxation_energies": "Missed. 20 were too large by 0.17 eV on average (53% of the measured mean), as an offset and not a factor, and the other hybrids' were larger still. In GaN about 0.07 eV of that comes from how the measured ones are defined. Changes within a host were good to 28%, and those over 0.1 eV had the right sign in 96% of pairs. Ten phonon energies were 37% too low, largely as they leave out the ions beyond the cell.", "light": "Missed. All 16 energies were too low, by 0.45 eV on average (17%; DD-r²SCAN's missed by 12% and HISS's by 11%) and by up to 1.3 in ZnO, though changes over 0.2 eV within a host all had the right sign. Ten widths in GaN were within 11% on average, but their order was unreliable.", "cross_sections": "Missed badly. 30 of 44 got a value. The 16 that release under three times their relaxation energy were off by a median factor of 10, and by up to 10⁵. The other 14 were off by a median factor of about 6,000, and by up to 10¹⁰ or more, nearly all too low, as were all 7 at attractive centres.", "barriers": "Missed. The cross-sections' own had a value for only 11, which missed by 0.02 eV on average, or as much as their size. Of the 16 classical barriers on the curves, 8 were under 0.1 eV, and the rest were 0.12 to 2.3 eV. So a high barrier or a small cross-section here doesn't show that the real capture is slow."}, "known_error": "A random sample, of 69 levels of 25 defects, was repeated in HSE06 in a cell about twice as large, at one k-point. In gaps over 2 eV the levels moved by 0.3% of the gap on average, the relaxation energies by 1.5% of their mean and the barriers by 5% of theirs. In narrower gaps those were 1.3%, 7% and 27%, the last mostly in a few cases. Cross-sections typically moved under twofold, but at worst by over 10⁵ (in Ge). By the later, fuller set of those repeats, about one in nine distances between the minima, and one in seven Huang–Rhys factors, moved by 10% or more. Searching 26 crossings in all coordinates changed their barriers by about 20% of their mean, and lowered 5 by over 0.1 eV. In a small cell, VASP's HSE06 repeated 172 sums of the two relaxation energies to 0.3% of their mean in the wider gaps, and to 0.5% in the narrower. In one more it ended in another electronic state, and was 55% higher. A barrier that rests on an extended curve is rough. Searching 61 defects again, with three times the random moves, found a lower state at 7 of their 183 stable charges (4%).", "definitions": "Q is the mass-weighted distance along the straight line from the higher charge's minimum (x = 0) to the lower's (x = 1). A charge's relaxation energy is its energy at the other's structure above its own minimum. Its phonon energy is from the cell's curvature along Q about that minimum, and its Huang–Rhys factor counts the phonons in its relaxation. A barrier on the curves is the least classical energy at which the two states meet, with the carrier at its band's edge. Tunnelling or a crossing off the line can make a real activation energy far lower, and a repulsive centre's field adds to it. Marcus's is (released − λ)²/4λ, for the mean relaxation energy λ, where the two are within twofold. A capture is inverted if it releases more than the final charge's relaxation energy. Light's energies are vertical ones, between the level and that band's edge. They're given where they lie in the gap and both charges keep the carrier on the defect, and don't show that it glows. A width is at half height, for a Gaussian. It takes one vibration along the line for all those in the cell, and so is narrower than they would give wherever soft and stiff ones both take part. A cross-section is for direct capture by many phonons alone, into one final structure, and is the coefficient over √(3kT/m), with the density-of-states mass. It leaves out capture through excited or hydrogen-like states, other vibrations, Auger capture and light, so a real one can be far larger. The carrier is taken to be in its band, though many oxides trap holes by themselves. A host's atom between the sites, with an empty site beside it, has sometimes just swung aside by about 1 Å, with its bonds whole. A small v is a vacancy.", "notes_with_values_in_HSE06_unless_they_name_another_method": ["Some of these results are doubtful; see the notes after them."], "band_gap_eV": {"HSE06": 7.24, "DD-r²SCAN": 8.59, "HISS": 8.21, "r²SCAN": 5.99}, "level_above_valence_band_eV": {"HSE06": 5.8, "DD-r²SCAN": 6.69, "HISS": 6.6, "r²SCAN": 5.02}, "distance_between_the_minima_u½Å": {"HSE06": 9.2, "DD-r²SCAN": 9.26, "HISS": 9.28, "r²SCAN": 9.1}, "longest_move_of_an_atom_Å": {"HSE06": 1.08, "DD-r²SCAN": 1.08, "HISS": 1.09, "r²SCAN": 1.07}, "part_of_each_relaxation_energy_from_ions_beyond_the_cell_eV": 0.31, "states": [{"charge": -2, "net_spin_μB": 1, "structure_in_HSE06": "One P lies 0.93 Å from a 4-fold site of Si, with 3 O at 1.66 to 1.79 Å and 1 Si at 2.44 Å.", "relaxation_energy_eV": {"HSE06": 2.15, "DD-r²SCAN": 2.26, "HISS": 2.34, "r²SCAN": 2.07}, "phonon_energy_meV": {"HSE06": 44, "DD-r²SCAN": 46, "HISS": 47, "r²SCAN": 43}, "Huang_Rhys_factor": {"HSE06": 45.0, "DD-r²SCAN": 46.0, "HISS": 47.0, "r²SCAN": 44.0}}, {"charge": -3, "net_spin_μB": 0, "structure_in_HSE06": "One P lies between the sites, with 2 O at 1.61 to 1.62 Å and 1 Si at 2.26 Å. A 4-fold site of Si is empty, 1.85 Å from the P.", "relaxation_energy_eV": {"HSE06": 2.02, "DD-r²SCAN": 2.19, "HISS": 2.26, "r²SCAN": 1.77}, "phonon_energy_meV": {"HSE06": 34, "DD-r²SCAN": 35, "HISS": 35, "r²SCAN": 33}, "Huang_Rhys_factor": {"HSE06": 54.0, "DD-r²SCAN": 58.0, "HISS": 59.0, "r²SCAN": 48.0}}], "electron_capture": {"reaction": "P_Si(-2) + e⁻ → P_Si(-3)", "centre": "repulsive", "energy_released_eV": {"HSE06": 1.44, "DD-r²SCAN": 1.89, "HISS": 1.61, "r²SCAN": 0.98}, "barrier_on_the_curves_eV": {"DD-r²SCAN": 0.07}, "Marcus's_barrier_eV": {"HSE06": 0.05, "DD-r²SCAN": 0.01, "HISS": 0.05, "r²SCAN": 0.12}, "absorbed_light_that_frees_the_carrier_eV": {"HSE06": 3.59, "DD-r²SCAN": 4.15, "HISS": 3.95, "r²SCAN": 3.05}, "doubts_on_the_cross_section": "A point charge overstates the repulsion of so heavy or weakly screened a carrier.", "direct_multiphonon_cross_section_at_300_K_cm²": {"HSE06": "under 1e-24", "DD-r²SCAN": 5e-21, "HISS": "under 1e-24", "r²SCAN": "under 1e-24"}, "in_HSE06": {"coupling_eV_per_u½Å": 0.027, "coupling_taken_at": "P_Si(-3)", "Sommerfeld_factor_at_300_K": 5.9e-08}}, "hole_capture": {"reaction": "P_Si(-3) + h⁺ → P_Si(-2)", "centre": "attractive", "energy_released_eV": {"HSE06": 5.8, "DD-r²SCAN": 6.69, "HISS": 6.6, "r²SCAN": 5.02}, "barrier_rests_on_an_extended_curve_in": "HSE06, DD-r²SCAN and HISS", "barrier_on_the_curves_eV": {"HSE06": "over 2.5", "DD-r²SCAN": "over 2.5", "HISS": "over 2.5", "r²SCAN": "not found, as too few points count"}, "Marcus's_barrier_eV": {"HSE06": 1.65, "DD-r²SCAN": 2.24, "HISS": 2.0, "r²SCAN": 1.24}, "emitted_light_eV": {"HSE06": 3.65, "DD-r²SCAN": 4.44, "HISS": 4.26, "r²SCAN": 2.94}, "its_width_at_0_K_eV": {"HSE06": 0.46, "DD-r²SCAN": 0.47, "HISS": 0.47, "r²SCAN": 0.46}, "doubts_on_the_cross_section": "An attractive centre often captures much faster through its hydrogen-like states.", "direct_multiphonon_cross_section_at_300_K_cm²": {"HSE06": "under 1e-24", "DD-r²SCAN": "under 1e-24", "HISS": "under 1e-24"}, "in_HSE06": {"coupling_eV_per_u½Å": 0.0064, "coupling_taken_at": "P_Si(-2)", "Sommerfeld_factor_at_300_K": 63.0}}, "agreement_between_methods": {"the_level_lies": {"in the gap's upper half": "HSE06, DD-r²SCAN, HISS and r²SCAN"}, "the_lower_barrier_on_the_curves_is": {"the electron's": "HSE06, DD-r²SCAN and HISS"}, "the_electron's_capture_is": {"not inverted": "HSE06, DD-r²SCAN, HISS and r²SCAN"}, "the_hole's_capture_is": {"inverted": "HSE06, DD-r²SCAN, HISS and r²SCAN"}, "range_of_λ_among_the_hybrids_as_percent_of_its_mean": 10}, "atoms_in_HSE06": {"orbital_that_takes_the_carrier": "By Löwdin's projections at x = 0.5 and one k-point, which can make like atoms differ, it has 50% on P1 (mostly p), 12% on Hf4 (mostly d) and 6% on O2 (mostly p), and 1% on the half of the atoms that is furthest from the defect.", "bonds_and_near_distances_that_change_most_Å_from_-2_to_-3": ["O1–P1 1.657 → 2.888", "Hf1–O1 2.315 → 1.993", "Hf1–O3 2.082 → 2.333", "Hf3–O1 2.124 → 1.918", "O3–P1 1.793 → 1.605", "Si1–P1 2.437 → 2.260"], "columns": "atom | place at x = 0, in Å from the defect's middle | move to x = 1, in Å | moments at x = 0 and 1, in μB | Bader charges likewise", "nearest_atoms": ["P1 | 0.00 0.00 0.00 | -0.89 -0.61 -0.01 | 0.47 0.00 | 1.62 1.04", "O1 | 1.27 0.72 -0.78 | 0.14 0.11 -0.21 | 0.03 0.00 | -1.47 -1.25", "O2 | 0.57 -0.44 1.50 | -0.59 -0.05 -0.15 | 0.11 0.00 | -1.45 -1.48", "O3 | -1.08 0.96 -1.07 | -0.08 -0.17 0.31 | 0.12 0.00 | -1.37 -1.49", "Si1 | 0.11 -2.17 -1.10 | 0.00 -0.13 -0.02 | 0.04 0.00 | 3.21 3.21", "O4 | 0.16 2.11 1.54 | -0.03 0.01 -0.02 | 0.03 0.00 | -1.27 -1.25", "O5 | 0.14 -1.19 -2.44 | 0.11 -0.07 0.00 | 0.01 0.00 | -1.51 -1.50", "Hf1 | 0.11 0.90 -2.77 | 0.14 -0.05 0.16 | 0.02 0.00 | 2.82 2.82", "Hf2 | 0.18 -2.46 1.85 | 0.02 -0.09 -0.01 | 0.03 0.00 | 2.81 2.80", "O6 | -3.11 -0.34 0.67 | -0.43 0.09 0.04 | 0.01 0.00 | -1.55 -1.55", "Hf3 | 3.35 0.86 -1.18 | -0.04 0.01 -0.06 | 0.01 0.00 | 2.84 2.78", "Hf4 | -3.12 -2.43 0.30 | 0.14 0.12 0.01 | 0.01 0.00 | 2.84 2.70"]}, "curves_in_HSE06": {"columns": "x | Q in u½Å | the cell's energy in eV above its own minimum, of P_Si(-2) | of P_Si(-3). Brackets mark a point that the curve leaves out, as one charge's electrons are changing their state there or before it, and a dash one that wasn't obtained.", "points": ["-0.28 | -2.58 | 2.665 | 4.549", "-0.22 | -2.06 | 1.453 | 3.310", "-0.16 | -1.47 | 0.634 | 2.458", "-0.11 | -1.01 | 0.264 | 2.058", "0.00 | 0.00 | 0.000 | 1.715", "0.10 | 0.92 | 0.133 | 1.749", "0.20 | 1.84 | 0.411 | 1.880", "0.30 | 2.76 | 0.693 | 1.933", "0.40 | 3.68 | 0.903 | 1.801", "0.50 | 4.60 | 1.042 | 1.499", "0.60 | 5.52 | 1.142 | 1.111", "0.70 | 6.44 | 1.238 | 0.712", "0.80 | 7.36 | 1.363 | 0.357", "0.90 | 8.28 | 1.554 | 0.100", "1.00 | 9.20 | 1.847 | 0.000", "1.12 | 10.32 | 2.409 | 0.189", "1.21 | 11.16 | 3.044 | 0.633", "1.30 | 12.00 | 3.973 | 1.435", "1.39 | 12.82 | (5.260) | 2.641"]}, "host_crystal": {"primitive_cell_Å": ["3.2906 3.2906 2.9854", "-3.2906 -3.2906 2.9854", "3.2906 -3.2906 -2.9854"], "supercell_matrix": [[3, 1, 1], [-1, 0, 2], [-2, -3, -2]], "nearest_image_Å": 13.7, "means_over_directions_in_r²SCAN": {"optical_permittivity": 3.72, "static_permittivity": 11.6, "mean_longitudinal_optical_phonon_meV": 95}, "masses_of_one_band_and_valley_in_HSE06": {"electron": {"density_of_states": 6.1, "harmonic_mean": 2.6}, "hole": {"density_of_states": 3.6, "harmonic_mean": 2.3}}}, "notes_on_the_results": {"notes_with_values_in_HSE06_unless_they_name_another_method": ["P_Si(-2) is never the lowest charge (a negative U), by at least 0.69 eV: -1 and -3 are equal at 6.50 eV from the valence band's edge.", "In P_Si(-3), P has left its site.", "In HSE06, DD-r²SCAN, HISS and r²SCAN a curve has a hump between the minima, so the straight line is a poor path, and its barriers, phonon energies and cross-sections may be far off."]}, "run_times": ["HSE06 relaxation and search for lower electronic states in our DFT code, 3 runs (180 atoms): 32 to 76 s each on one H100.", "HSE06 in our DFT code: both charges' relaxations, the points of both curves, and the searches for lower electronic states (180 atoms): 332 s on one H100.", "HSE06 relaxation of the perfect supercell, and band edges in the primitive cell, in our DFT code (180 atoms): 23 s on one H200.", "HSE06 electron–phonon couplings with the band edges in our DFT code (180 atoms): 253 s on one H100.", "DD-r²SCAN in our DFT code: both charges' relaxations, the points of both curves, and the searches for lower electronic states (180 atoms): 462 s on one H100.", "DD-r²SCAN relaxation of the perfect supercell, and band edges in the primitive cell, in our DFT code (180 atoms): 21 s on one H200.", "HISS in our DFT code: both charges' relaxations, the points of both curves, and the searches for lower electronic states (180 atoms): 401 s on one H100.", "HISS relaxation of the perfect supercell, and band edges in the primitive cell, in our DFT code (180 atoms): 57 s on one H200.", "r²SCAN in our DFT code: both charges' relaxations, the points of both curves, and the searches for lower electronic states (180 atoms): 1,811 s on 32 vCPUs (AMD EPYC 9755).", "r²SCAN relaxation of the perfect supercell, and band edges in the primitive cell, in our DFT code (180 atoms): 29 s on 32 vCPUs (AMD EPYC)."]}